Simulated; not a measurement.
{"material": "I4/mmm TiAl₃(112) on Pnma Pd₃B(001)", "family": "joints between two conductors", "design": {"substrate": "Pd3B", "film": "TiAl3", "fit": 1}, "method": "One abrupt interface between two stoichiometric slabs in vacuum, at 0 K, with the film strained to the substrate. Indices are on the axes of each space group's standard setting. Each crystal was relaxed beforehand in r²SCAN+rVV10 in VASP. The learned potential PET-MAD ranked its faces and endings, and with D3 chose the arrangement, and but for magnetic metals and some other magnets set the film's thinning and inner displacements and each slab's far face, which DFT holds as they are. r²SCAN+rVV10 in our DFT code (PAW, 480 eV, dipole correction) relaxed up to 6 Å on each side of the interface, and the same atoms of each slab alone, for up to three pairs of endings. The values are those of the pair with the highest work of separation less the cost of its two cuts, which is the potential's less what the bare slabs gain in DFT.", "check_against_measurements": {"summary": "The works were compared with published values for 30 pairs. The 6 pairs of solid elements, whose values rest on estimated surface energies, were 0.27 J/m² off (root mean square), but the 24 of a metal on a carbide, nitride or boride, mostly measured as liquid drops and then raised by 28% (the median by which the solid metals' calculated surface energies exceed their liquids' measured surface tensions), were 1.3 J/m² too high on average, and their differences hardly beat predicting none (1.15 against 1.26 J/m²). The work functions of 41 faces, nearly all of elements, were 0.31 eV off, and 0.11 eV too low on average. Works between other compounds, and the distance, are unchecked. About a fifth of the library was added after this comparison: most of its magnets, ordered alloys and semimetals, every crystal of over 24 atoms, and those with Pr, Nd or a noble gas.", "properties": {"work of separation": {"bar": "missed, with an error in a change of 1.18 J/m², against a bar of 0.45 and 1.44 for predicting no change", "least_change_taken_as_resolved": "1.45 J/m²"}, "contact potential": {"bar": "missed, with an error in a change of 0.41 eV, against a bar of 0.30 and 0.82 for predicting no change", "least_change_taken_as_resolved": "0.45 eV"}}}, "warnings": ["Nothing tests how far the two crystals would react in time, or whether this interface could be grown. Other faces, endings or oxygen contents can give very different values."], "substrate": {"formula": "Pd3B", "space_group": "Pnma", "lattice_lengths_A": [5.474, 7.608, 4.852], "face": "(001)", "cells_in_the_ending": 1, "outer_planes_before_relaxing": "B, Pd₃ at 0.5 Å, Pd₃ at 1.3 Å, B at 1.8 Å", "on_the_relaxed_bare_face": "each element's outermost atom lies at a depth of 0.0 Å for Pd and 0.1 Å for B", "bare_work_function_eV": 4.99}, "film": {"formula": "TiAl3", "space_group": "I4/mmm", "lattice_lengths_A": [3.816, 3.816, 8.548], "face": "(112)", "cells_in_the_ending": 1, "outer_planes_before_relaxing": "TiAl₃, TiAl₃ at 2.3 Å", "on_the_relaxed_bare_face": "each element's outermost atom lies at a depth of 0.0 Å for Al and 0.2 Å for Ti", "note": "The lattice lengths are the unstrained crystal's, and the bare levels the strained film's.", "bare_work_function_eV": 4.2}, "fit": "3 cells of TiAl₃(112) on 2 of Pd₃B(001), with [1-10] along [100], in 83.3 Å² and 152 atoms; the film is strained by +1.4% and +0.4% in the plane and −0.1% along its normal", "values": {"work_of_separation_J_per_m2": 3.59, "shortest_distance_across_A": 2.16, "contact_potential_eV": -0.79}, "standard_errors": {}, "definitions": {"work_of_separation_J_per_m2": "The energy to part the interface into two relaxed slabs, with the film still strained.", "shortest_distance_across_A": "The shortest distance between an atom of the substrate and one of the film.", "contact_potential_eV": "The film's work function less the substrate's, on the bare faces that join."}, "search": ["the learned potential PET-MAD, with D3's dispersion, relaxed 32 placings, and has a work of separation of 3.85 J/m² for this one", "Pd₃B ends, before relaxing and in one cell of its face, in B, Pd₃ at 0.5 Å, Pd₃ at 1.3 Å, B at 1.8 Å", "TiAl₃ ends, before relaxing and in one cell of its face, in TiAl₃, TiAl₃ at 2.3 Å"], "other_endings": [], "bonding": "shortest distance across 2.16 Å (Al–B, the film's atom first); contacts within 1.17 times their covalent radii and 0.7 Å of both atoms' shortest: Al–B 2.4 per nm² at 2.16–2.19 Å, Ti–B 2.4 per nm² at 2.37–2.66 Å, Al–Pd 22.8 per nm² at 2.42–2.90 Å, Ti–Pd 12.0 per nm² at 2.68–3.11 Å", "structure": {"cell_A": [[5.474, 0.0, 0.0], [0.0, 15.217, 0.0], [0.0, 0.0, 38.4]], "symbols": "B Pd Pd Pd Pd Pd Pd B B Pd Pd Pd Pd Pd Pd B B Pd Pd Pd Pd Pd Pd B B Pd Pd Pd Pd Pd Pd B B Pd Pd Pd Pd Pd Pd B B Pd Pd Pd Pd Pd Pd B B Pd Pd Pd Pd Pd Pd B B Pd Pd Pd Pd Pd Pd B B Pd Pd Pd Pd Pd Pd B B Pd Pd Pd Pd Pd Pd B Ti Al Al Al Ti Al Al Al Ti Al Al Al Ti Al Al Al Ti Al Al Al Ti Al Al Al Ti Al Al Al Ti Al Al Al Ti Al Al Al Ti Al Al Al Ti Al Al Al Ti Al Al Al Ti Al Al Al Ti Al Al Al Ti Al Al Al Ti Al Al Al Ti Al Al Al Ti Al Al Al", "substrate_atoms": 80, "positions_from_the_learned_potential_A": [[0.41, 5.71, 7.45], [2.97, 1.9, 7.37], [4.43, 7.11, 7.38], [4.43, 4.3, 7.37], [1.75, 7.1, 8.0], [1.75, 4.31, 8.0], [0.22, 1.9, 8.17], [3.28, 5.71, 8.57], [2.07, 1.9, 9.19], [5.23, 5.7, 9.68], [3.69, 0.55, 9.79], [3.69, 3.25, 9.79], [0.97, 0.54, 10.5], [0.97, 3.27, 10.5], [2.51, 5.7, 10.56], [4.87, 1.9, 11.02], [0.6, 5.71, 11.66], [2.94, 1.9, 12.1], [4.49, 7.07, 12.19], [4.49, 4.35, 12.19], [1.77, 7.07, 12.9], [1.77, 4.33, 12.91], [0.19, 1.92, 13.01], [3.33, 5.71, 13.41], [2.13, 1.92, 14.08], [5.27, 5.7, 14.5], [3.68, 0.56, 14.71], [3.71, 3.26, 14.7], [0.93, 0.56, 15.31], [0.98, 3.27, 15.35], [2.58, 5.68, 15.42], [4.85, 1.92, 15.94], [0.64, 5.69, 16.38], [3.16, 1.9, 17.28], [4.66, 7.1, 17.18], [4.61, 4.33, 17.2], [1.87, 7.13, 17.62], [1.81, 4.35, 17.74], [0.43, 1.9, 17.85], [3.36, 5.76, 18.07], [0.41, 13.32, 7.45], [2.97, 9.51, 7.37], [4.43, 14.72, 7.38], [4.43, 11.91, 7.37], [1.75, 14.71, 8.0], [1.75, 11.92, 8.0], [0.22, 9.51, 8.17], [3.28, 13.32, 8.57], [2.07, 9.51, 9.19], [5.23, 13.31, 9.68], [3.69, 8.16, 9.79], [3.69, 10.86, 9.79], [0.97, 8.14, 10.5], [0.97, 10.87, 10.5], [2.51, 13.31, 10.56], [4.87, 9.51, 11.02], [0.6, 13.32, 11.66], [2.94, 9.51, 12.1], [4.49, 14.67, 12.19], [4.49, 11.95, 12.19], [1.74, 14.71, 12.88], [1.74, 11.93, 12.88], [0.18, 9.49, 12.98], [3.3, 13.32, 13.25], [2.13, 9.51, 14.06], [5.18, 13.32, 14.53], [3.68, 8.14, 14.7], [3.66, 10.86, 14.72], [0.97, 8.15, 15.28], [0.91, 10.86, 15.26], [2.45, 13.34, 15.23], [4.83, 9.48, 15.89], [0.61, 13.33, 16.37], [3.23, 9.53, 17.31], [4.67, 14.72, 17.28], [4.69, 11.94, 17.27], [1.86, 14.67, 17.64], [1.89, 11.93, 17.55], [0.5, 9.54, 17.75], [3.27, 13.33, 17.1], [0.68, 0.95, 30.93], [3.42, 0.75, 31.03], [4.83, 13.56, 30.98], [2.01, 13.56, 30.98], [3.42, 2.37, 28.75], [0.68, 2.4, 28.68], [2.05, 15.06, 28.72], [4.79, 15.06, 28.71], [0.68, 13.98, 26.44], [3.41, 13.99, 26.44], [4.78, 1.3, 26.44], [2.05, 1.3, 26.44], [3.42, 0.21, 24.16], [0.68, 0.21, 24.16], [2.05, 2.75, 24.16], [4.79, 2.75, 24.16], [0.66, 1.69, 21.89], [3.41, 1.65, 21.9], [4.76, 14.35, 21.84], [2.01, 14.36, 21.84], [3.35, 13.22, 19.64], [0.57, 13.25, 19.39], [2.03, 0.76, 19.68], [4.67, 0.59, 19.6], [0.68, 6.02, 30.93], [3.42, 5.82, 31.03], [4.83, 3.42, 30.98], [2.01, 3.42, 30.98], [3.42, 7.45, 28.75], [0.68, 7.47, 28.68], [2.05, 4.92, 28.72], [4.79, 4.92, 28.71], [0.68, 3.84, 26.44], [3.41, 3.84, 26.44], [4.78, 6.37, 26.44], [2.05, 6.38, 26.44], [3.42, 5.28, 24.16], [0.68, 5.29, 24.16], [2.05, 7.82, 24.16], [4.79, 7.82, 24.16], [0.68, 6.74, 21.91], [3.44, 6.78, 21.97], [4.78, 4.22, 21.91], [2.08, 4.19, 21.96], [3.48, 3.17, 19.63], [0.71, 3.37, 19.75], [2.11, 5.72, 19.86], [4.86, 5.71, 19.65], [0.68, 11.09, 30.93], [3.42, 10.89, 31.03], [4.83, 8.49, 30.98], [2.01, 8.49, 30.98], [3.42, 12.52, 28.75], [0.68, 12.54, 28.68], [2.05, 9.99, 28.72], [4.79, 9.99, 28.71], [0.68, 8.91, 26.44], [3.41, 8.91, 26.44], [4.78, 11.45, 26.44], [2.05, 11.45, 26.44], [3.42, 10.36, 24.16], [0.68, 10.36, 24.16], [2.05, 12.89, 24.16], [4.79, 12.89, 24.16], [0.66, 11.84, 21.84], [3.4, 11.8, 21.89], [4.79, 9.3, 21.87], [2.05, 9.27, 21.89], [3.48, 8.11, 19.64], [0.72, 8.14, 19.67], [2.04, 10.66, 19.66], [4.71, 10.73, 19.57]], "relaxed_positions_A": [[0.41, 5.71, 7.45], [2.97, 1.9, 7.37], [4.43, 7.11, 7.38], [4.43, 4.3, 7.37], [1.75, 7.1, 8.0], [1.75, 4.31, 8.0], [0.22, 1.9, 8.17], [3.28, 5.71, 8.57], [2.07, 1.9, 9.19], [5.23, 5.7, 9.68], [3.69, 0.55, 9.79], [3.69, 3.25, 9.79], [0.97, 0.54, 10.5], [0.97, 3.27, 10.5], [2.51, 5.7, 10.56], [4.87, 1.9, 11.02], [0.6, 5.71, 11.66], [2.94, 1.9, 12.1], [4.49, 7.07, 12.19], [4.49, 4.35, 12.19], [1.77, 7.06, 12.9], [1.76, 4.33, 12.92], [0.2, 1.92, 13.01], [3.34, 5.7, 13.43], [2.12, 1.96, 14.08], [5.28, 5.71, 14.48], [3.68, 0.58, 14.65], [3.7, 3.28, 14.72], [0.95, 0.58, 15.32], [0.97, 3.29, 15.39], [2.58, 5.7, 15.43], [4.83, 1.91, 15.92], [0.64, 5.62, 16.36], [3.09, 1.9, 17.26], [4.59, 7.08, 17.06], [4.56, 4.34, 17.23], [1.78, 7.11, 17.66], [1.8, 4.36, 17.8], [0.35, 1.9, 17.86], [3.37, 5.83, 18.14], [0.41, 13.32, 7.45], [2.97, 9.51, 7.37], [4.43, 14.72, 7.38], [4.43, 11.91, 7.37], [1.75, 14.71, 8.0], [1.75, 11.92, 8.0], [0.22, 9.51, 8.17], [3.28, 13.32, 8.57], [2.07, 9.51, 9.19], [5.23, 13.31, 9.68], [3.69, 8.16, 9.79], [3.69, 10.86, 9.79], [0.97, 8.14, 10.5], [0.97, 10.87, 10.5], [2.51, 13.31, 10.56], [4.87, 9.51, 11.02], [0.6, 13.32, 11.66], [2.94, 9.51, 12.1], [4.49, 14.67, 12.19], [4.49, 11.95, 12.19], [1.75, 14.69, 12.9], [1.75, 11.95, 12.9], [0.18, 9.51, 12.99], [3.33, 13.32, 13.35], [2.1, 9.54, 14.05], [5.21, 13.34, 14.49], [3.69, 8.17, 14.66], [3.65, 10.88, 14.68], [0.98, 8.17, 15.28], [0.9, 10.88, 15.29], [2.47, 13.35, 15.33], [4.81, 9.51, 15.86], [0.53, 13.28, 16.37], [3.15, 9.5, 17.29], [4.57, 14.73, 17.18], [4.58, 11.9, 17.23], [1.73, 14.68, 17.7], [1.78, 11.9, 17.64], [0.42, 9.49, 17.76], [3.18, 13.32, 17.31], [0.75, 0.91, 30.99], [3.49, 0.71, 31.09], [4.9, 13.52, 31.04], [2.08, 13.52, 31.04], [3.49, 2.33, 28.8], [0.75, 2.36, 28.73], [2.12, 15.02, 28.78], [4.86, 15.02, 28.77], [0.75, 13.94, 26.5], [3.48, 13.95, 26.5], [4.86, 1.26, 26.5], [2.12, 1.26, 26.5], [3.49, 0.17, 24.22], [0.75, 0.17, 24.22], [2.12, 2.71, 24.22], [4.86, 2.71, 24.22], [0.73, 1.64, 21.94], [3.48, 1.63, 21.92], [4.83, 14.31, 21.91], [2.09, 14.31, 21.91], [3.45, 13.2, 19.67], [0.67, 13.27, 19.55], [2.1, 0.73, 19.73], [4.77, 0.51, 19.62], [0.75, 5.98, 30.99], [3.49, 5.78, 31.09], [4.9, 3.38, 31.04], [2.08, 3.38, 31.04], [3.49, 7.41, 28.8], [0.75, 7.43, 28.73], [2.12, 4.88, 28.78], [4.86, 4.88, 28.77], [0.75, 3.8, 26.5], [3.48, 3.8, 26.5], [4.86, 6.33, 26.5], [2.12, 6.34, 26.5], [3.49, 5.24, 24.22], [0.75, 5.25, 24.22], [2.12, 7.78, 24.22], [4.86, 7.78, 24.22], [0.74, 6.69, 21.95], [3.5, 6.77, 22.0], [4.83, 4.18, 21.95], [2.14, 4.15, 22.02], [3.56, 3.11, 19.61], [0.79, 3.31, 19.81], [2.15, 5.7, 19.91], [4.93, 5.66, 19.67], [0.75, 11.05, 30.99], [3.49, 10.85, 31.09], [4.9, 8.45, 31.04], [2.08, 8.45, 31.04], [3.49, 12.48, 28.8], [0.75, 12.5, 28.73], [2.12, 9.95, 28.78], [4.86, 9.95, 28.77], [0.75, 8.87, 26.5], [3.48, 8.87, 26.5], [4.86, 11.41, 26.5], [2.12, 11.41, 26.5], [3.49, 10.32, 24.22], [0.75, 10.32, 24.22], [2.12, 12.85, 24.22], [4.86, 12.85, 24.22], [0.75, 11.77, 21.89], [3.48, 11.78, 21.94], [4.86, 9.25, 21.92], [2.12, 9.23, 21.95], [3.57, 8.06, 19.57], [0.81, 8.17, 19.75], [2.14, 10.6, 19.69], [4.82, 10.74, 19.61]], "largest_force_eV_per_A": 0.049}, "run_times": ["structure search with the learned potential PET-MAD and D3 (152 atoms): 318 s on 16 vCPUs (AMD EPYC).", "r²SCAN+rVV10 relaxation of a slab in our DFT code, 3 runs (72 to 152 atoms): 69 to 1,151 s each on 16 vCPUs (AMD EPYC, Intel Xeon).", "r²SCAN+rVV10 single point of a slab in our DFT code, 3 runs (72 to 152 atoms): 29 to 402 s each on 16 vCPUs (AMD EPYC, Intel Xeon)."]}